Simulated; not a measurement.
{"formula": "Yb3AuO6", "space_group": "P-1", "property": "Mössbauer parameters", "of": {"nucleus": "197Au"}, "method": {"name": "r²SCAN", "program": "dft", "known_error": "Those of linear gold(I) were 11 to 38% too small, and those of square-planar gold(III) up to 1.9 mm/s off, most of all where the measured one is near zero. These runs use the DFT code's usual PAW data, as the ground state did."}, "notes": ["The hyperfine field rests on the calculated magnetic order, leaves out its orbital and dipolar parts, which can be as large, and isn't given as a value. It has hardly been tested at this nucleus, and may be several times off.", "Spin–orbit coupling is left out, which can move the gradients at and beside Yb and Au. In our tests it moved some heavy elements' by next to nothing, and Bi's in Bi₂Se₃ by over half.", "The gradients are those of the magnetic state, whose order, uneven filling of the orbitals or slight distortion can give a site a gradient or an asymmetry that the structure's symmetry forbids.", "The remaining notes are on the crystal's structure and ground state.", "r²SCAN binds trivalent Yb too weakly, by about 0.6 eV for each Yb atom beyond its usual error, and divalent YbCl₂ by 0.4, in our tests against measurement. It also puts Yb's filled 4f levels too high, which narrows the gap of a compound of divalent Yb or closes it.", "Beside the open 4f shell of trivalent Ce, Eu or Yb, the gap in r²SCAN usually opens at the 4f levels, and was 4 to 8 times too narrow in our tests on five oxides.", "With spin–orbit coupling a gap in r²SCAN is usually too narrow, so it needn't be nearer the real one than the gap without.", "r²SCAN can choose the wrong magnetic order, or give one to a crystal that really has none."], "caution": "The crystal's structure or ground state is in some doubt; see the notes after the results.", "values": {"sites": {"Au": {"isomer_shift_mm_per_s": null, "quadrupole_splitting_mm_per_s": 1.4, "Vzz_1e21_V_per_m2": 12.7, "asymmetry": 0.51, "Vzz_axis": "at 84° to its shortest bond (to O)", "contact_hyperfine_field_T": null}}}, "structure": {"cell": {"a": 3.513, "b": 5.464, "c": 6.934, "alpha": 89.83, "beta": 77.19, "gamma": 88.88}, "sites": [["Yb", "1a", 0, 0, 0], ["Yb", "2i", 0.3868, 0.5305, 0.264], ["Au", "1b", 0, 0, 0.5], ["O", "2i", 0.1268, 0.2025, 0.7154], ["O", "2i", 0.1686, 0.6824, 0.6056], ["O", "2i", 0.4781, 0.2558, 0.03]], "relaxed_in": "r²SCAN", "starting_structure": "a guess, made by putting other elements into another crystal's structure, and relaxing or resizing it with learned potentials"}, "ground_state": {"method": "r²SCAN", "program": "dft", "energy_above_hull_meV_per_atom": 0, "magnetic_order": "antiferromagnetic", "kind_of_order_is_decided_in_this_method": false}, "notes_on_the_results": {"notes": ["The parameters are for atoms at rest. Velocities are for the γ ray of 77.3 keV. The splitting has the sign of eQVzz, for the ground level's tabulated quadrupole moment Q of +547 mb (Stone, IAEA, INDC(NDS)-0833, 2021).", "At Au the isomer shift comes out as +1.30 mm/s.", "At Au the calculation gives a contact hyperfine field of size 0.9 T.", "By Löwdin's projections in the DFT code, Au's d orbitals hold 9.00 electrons, and dxy + dx²−y² − (dxz + dyz)/2 − dz² is −0.67, with z along the axis of Vzz. These counts move charge from anions to cations, so they compare only between sites with like neighbours, and to about 0.03 electron. A positive imbalance makes Vzz more positive, but uneven p orbitals, which aren't counted, often outweigh it.", "The isomer shift is against a source in Pt, from the density at the nucleus by a straight line that is fitted to the measured shifts of 12 sites. It misses those by nearly a fifth of their range, so the shift isn't given as a value.", "The remaining notes are on the crystal's structure and ground state.", "The magnetic order is undecided, since the lowest states are too close to rank with confidence.", "The gap depends on the order: in r²SCAN and on the same k-points, another state, with a net moment of 3.0 μB per formula unit, has a gap that is 0.10 eV narrower."]}, "run_times": {"this_property": ["r²SCAN single point with electric field gradients (20 atoms, 176 k-points, spin-polarised): 49 s on 16 vCPUs (Intel Xeon).", "r²SCAN single point (20 atoms, 176 k-points, spin-polarised): 1.8 min on 16 vCPUs (AMD EPYC).", "Together these used 41 vCPU-minutes."]}}